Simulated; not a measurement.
{"conductor": "Ru (hcp)", "space_group": "P6_3/mmc (194)", "shape": "a free-standing (10-10) film with both faces ending in Ru that, as cut, lies 0.78 Å above the next layer", "atoms_in_the_bare_cut's_repeat": "Ru6", "cover_on_the_upper_face": "Cl", "nominal_thickness_nm_at_r²SCAN's_lattice": 0.7, "series": ["The (10-10) films of Ru (hcp) with both faces ending in Ru that, as cut, lies 0.78 Å above the next layer, with Cl on the upper face", "Covers on the 0.70 nm (10-10) film of Ru (hcp) with both faces ending in Ru that, as cut, lies 0.78 Å above the next layer"], "about": "The ballistic conductance counts the channels that are open along the current, with the atoms at rest. It's the most that this perfect periodic structure could pass, with ideal contacts, and isn't a resistivity: a real line conducts far less once it's longer than a mean free path, and roughness can scatter its surface's states most.", "method": "Plane-wave PAW DFT in VASP, in r²SCAN, PBEsol and RPBE, at 450 eV, with the datasets Cl and Ru_pv, about 13 Å of vacuum and no dipole correction. The structure is r²SCAN's, and in PBEsol and RPBE it's scaled evenly to that method's own bulk volume, without being relaxed again. The self-consistent run, which gives the work function, has a Gaussian smearing of 0.06 eV, and k-points that span 60 Å or more. In its fixed potential we took the bands and their slopes at 1675 k-points in r²SCAN, on a mesh that is 3 times as fine near the Fermi level. Our own script then continued each level linearly across its cell of that mesh, found the chemical potential at 300 K, and averaged the number of open channels over the electrons' energies. The bulk's values are calculated likewise, along the same direction. The nominal thickness is that of a layer that holds the conductor's atoms at the bulk's mean volume for an atom. The adsorption energy is over the bare film and half of a molecule of Cl2, at 0 K and with no zero-point energy, so a negative one binds. 1 fΩ m² is 10⁻¹⁵ Ω m², and one quantum is 77.5 µS.", "structure_found_by": "It's a flat cut through the crystal. It keeps r²SCAN's bulk lattice along its plane, in the shortest repeat. PBEsol relaxed all its atoms, both as cut and from a shaken start with no symmetry. The shaken one ended no lower, to within 4 meV, so r²SCAN then relaxed the other. Longer repeats and other packings weren't searched, so it needn't be the lowest form, and a real film might reconstruct or break up. One Cl atom in each repeat was then set on the upper face at 6 places in turn, and the whole film was shaken and relaxed in PBEsol. Those ended up to 0.18 eV apart, and r²SCAN relaxed the lowest, in any symmetry that it nearly had and that cost it no energy. It did the same for the next that was over 0.02 eV higher, and this is the lower of the two. Other coverages, other orders and starts beneath the face weren't tried. The cover has one atom in each repeat of the bare film, or 8.7 per nm². It's perfectly ordered, so it changes the bands but scatters nothing. Its atoms lie 2.7 Å apart, in rows that are 4.3 Å apart and run at 0° to [1-210] and 90° to [0001]. r²SCAN's relaxation has 0.1 eV of smearing, and k-points that span 40 Å or more. With those it also tried a start with parallel moments and one with mixed signs. The cell is 0.012 eV lower with moments, so it was relaxed again with them, and the other methods start from those. Each method's final run also started from larger moments, whose state is taken, with no further relaxation, if it's over 3 meV lower. Another magnetic order may be lower still. The bare film, with which it's compared, is magnetic.", "tests": "Our sums gave free electrons' exact conductance within 1% in one, two and three dimensions, but they can miscount at a node or a small gap, usually upwards, unless the mesh there is very fine. Several metals' bulk conductances are within about 1% of those that a second code, our DFT code, gave by another method, and CoSi's and CuAl2's within 3%. A finer mesh moved most tested bulks' by at most about 1%. In seven films, of Cu, Ru, Mo, NiAl, MoP, CoSi and NbAs, a cutoff of 600 eV, 5 Å more vacuum, denser k-points or a finer mesh for the bands moved r²SCAN's conductance by at most 1.1%, its excess energy by 0.4% and its work function by 0.03 eV (0.7%). ", "lab_check": "The conductance hasn't been checked against measurements. The work functions missed our check, on 24 clean faces of ten elements, in films of 1.5 nm or more, against Derry, Kern and Worth's recommended values (as arXiv:1902.07811 quotes them). On average r²SCAN's were 0.28 eV (5.9%) off, PBEsol's 0.20 eV (4.2%) and RPBE's 0.41 eV (8.7%), mostly too low, where our mark was 5%. Their changes between faces were 38 to 43% off, against a mark of 35%, though about 89% had the right sign.", "doubts": ["Some of these results are doubtful; see the notes after them."], "results": {"r²SCAN": {"ballistic_conductance_along": {"[1-210]": {"in_quanta_of_2e2_over_h_per_nm_of_width": 12.4, "per_area_of_the_cross_section_per_fOhm_m2": 1.37, "the_bulk's_per_fOhm_m2": 1.46, "over_the_bulk's": 0.94, "over_the_bare_film's": 0.853, "quanta_with_the_chemical_potential_shifted_by_eV": {"-0.2": 12.0, "-0.1": 12.7, "+0.1": 11.8, "+0.2": 11.3}, "percent_in_the_up_spin": 47, "conductivity_over_the_bulk's_if_all_states_had_one_lifetime": 0.631}, "[0001]": {"in_quanta_of_2e2_over_h_per_nm_of_width": 8.23, "per_area_of_the_cross_section_per_fOhm_m2": 0.906, "the_bulk's_per_fOhm_m2": 1.68, "over_the_bulk's": 0.539, "over_the_bare_film's": 0.804, "quanta_with_the_chemical_potential_shifted_by_eV": {"-0.2": 9.5, "-0.1": 9.4, "+0.1": 7.9, "+0.2": 8.49}, "percent_in_the_up_spin": 50, "conductivity_over_the_bulk's_if_all_states_had_one_lifetime": 0.27}}, "density_of_states_at_the_chemical_potential_per_eV_and_atom_of_the_conductor": 1.18, "the_bulk's_density_of_states": 0.771, "mean_of_the_two_faces'_work_functions_eV": 5.02, "adsorption_energy_eV_per_atom": -1.69, "moments_in_the_atoms'_spheres_muB": {"least": 0.01, "most": 0.45, "sum": 0.78}}, "PBEsol": {"lengths_scaled_by": 0.9942, "ballistic_conductance_along": {"[1-210]": {"in_quanta_of_2e2_over_h_per_nm_of_width": 12.9, "per_area_of_the_cross_section_per_fOhm_m2": 1.42, "the_bulk's_per_fOhm_m2": 1.47, "over_the_bulk's": 0.969, "over_the_bare_film's": 0.765, "quanta_with_the_chemical_potential_shifted_by_eV": {"-0.2": 12.9, "-0.1": 13.6, "+0.1": 11.7, "+0.2": 10.7}, "conductivity_over_the_bulk's_if_all_states_had_one_lifetime": 0.587}, "[0001]": {"in_quanta_of_2e2_over_h_per_nm_of_width": 8.96, "per_area_of_the_cross_section_per_fOhm_m2": 0.993, "the_bulk's_per_fOhm_m2": 1.69, "over_the_bulk's": 0.586, "over_the_bare_film's": 0.697, "quanta_with_the_chemical_potential_shifted_by_eV": {"-0.2": 9.3, "-0.1": 10.4, "+0.1": 8.19, "+0.2": 8.54}, "conductivity_over_the_bulk's_if_all_states_had_one_lifetime": 0.277}}, "density_of_states_at_the_chemical_potential_per_eV_and_atom_of_the_conductor": 1.42, "the_bulk's_density_of_states": 0.777, "mean_of_the_two_faces'_work_functions_eV": 5.01, "adsorption_energy_eV_per_atom": -1.72, "moments_in_the_atoms'_spheres_muB": "none"}, "RPBE": {"lengths_scaled_by": 1.0099, "ballistic_conductance_along": {"[1-210]": {"in_quanta_of_2e2_over_h_per_nm_of_width": 12.6, "per_area_of_the_cross_section_per_fOhm_m2": 1.37, "the_bulk's_per_fOhm_m2": 1.43, "over_the_bulk's": 0.957, "over_the_bare_film's": 0.794, "quanta_with_the_chemical_potential_shifted_by_eV": {"-0.2": 12.5, "-0.1": 13.3, "+0.1": 11.5, "+0.2": 10.5}, "percent_in_the_up_spin": 50, "conductivity_over_the_bulk's_if_all_states_had_one_lifetime": 0.584}, "[0001]": {"in_quanta_of_2e2_over_h_per_nm_of_width": 9.1, "per_area_of_the_cross_section_per_fOhm_m2": 0.992, "the_bulk's_per_fOhm_m2": 1.65, "over_the_bulk's": 0.601, "over_the_bare_film's": 0.754, "quanta_with_the_chemical_potential_shifted_by_eV": {"-0.2": 9.08, "-0.1": 10.5, "+0.1": 7.79, "+0.2": 8.6}, "percent_in_the_up_spin": 52, "conductivity_over_the_bulk's_if_all_states_had_one_lifetime": 0.288}}, "density_of_states_at_the_chemical_potential_per_eV_and_atom_of_the_conductor": 1.51, "the_bulk's_density_of_states": 0.845, "mean_of_the_two_faces'_work_functions_eV": 4.88, "adsorption_energy_eV_per_atom": -1.26, "moments_in_the_atoms'_spheres_muB": {"least": -0.01, "most": 0.12, "sum": 0.14}}}, "agreement_on_the_conductance_per_area": {"[1-210]": {"range_across_methods_as_percent_of_their_mean": 4, "it_is": "below the bulk's in every method"}, "[0001]": {"range_across_methods_as_percent_of_their_mean": 9, "it_is": "below the bulk's in every method"}}, "inside_the_film": {"about": "In r²SCAN. The shares of the conductance along [1-210] weigh each state by its projections on the atoms' spheres, which favour d orbitals.", "layers": 6, "spacings_of_the_top_layers_in_the_bulk_and_here_A": [[0.782, 0.825], [1.564, 1.544], [0.782, 0.731]], "the_cover": {"atoms_per_nm2": 8.7, "height_over_the_conductor's_highest_atom_A": 1.94, "bonds_within_1.25_times_its_shortest_A": {"Ru": [2.36, 2.36]}, "percent_of_the_conductance": 3.0}, "percent_of_the_conductance_by_layer_from_the_top": [["Ru", 23.3], ["Ru", 17.7], ["Ru", 13.5], ["Ru", 11.9], ["Ru", 13.8], ["Ru", 16.9]]}, "structure_in_r²SCAN": {"repeat_A": [[2.7086, 0.0, 0.0], [0.0, 4.2646, 0.0]], "currents'_directions": {"[1-210]": [1.0, 0.0, 0.0], "[0001]": [0.0, 1.0, 0.0]}, "atoms_A": [["Ru", 1.359, 5.237, 7.558], ["Ru", 0.005, 3.104, 8.218], ["Ru", 0.005, 5.237, 9.808], ["Ru", 1.359, 3.104, 10.54], ["Ru", 1.359, 5.237, 12.084], ["Ru", 0.005, 3.104, 12.908], ["Cl", 1.359, 3.104, 14.846]], "their_moments_muB": [0.46, 0.04, 0.03, 0.03, 0.02, 0.14, 0.01]}, "notes_on_the_results": {"doubts": ["It has moments in r²SCAN, unlike the bulk in these runs. r²SCAN tends to overestimate a metal's moments, so they may be too large or spurious.", "The methods differ by over half on the largest moment, which is part of their spread.", "Cl atoms this close in their rows probably repel one another, so they bind more weakly than in a sparser cover, and their overlap may be much of the change in conductance."]}, "run_times": ["r²SCAN relaxation of a bulk crystal, in VASP, 2 runs (2 atoms): 24 to 67 s each on 16 vCPUs (AMD EPYC).", "r²SCAN bands of a bulk crystal, in VASP (2 atoms): 178 s on 16 vCPUs (AMD EPYC).", "PBEsol relaxation of a bulk crystal, in VASP, 2 runs (2 atoms): 9 to 29 s each on 16 vCPUs (AMD EPYC).", "PBEsol bands of a bulk crystal, in VASP (2 atoms): 74 s on 16 vCPUs (AMD EPYC).", "RPBE relaxation of a bulk crystal, in VASP, 2 runs (2 atoms): 18 to 44 s each on 16 vCPUs (AMD EPYC, Intel Xeon).", "RPBE bands of a bulk crystal, in VASP (2 atoms): 67 s on 16 vCPUs (AMD EPYC).", "PBEsol relaxation of a film, in VASP, 10 runs (6 to 7 atoms): 52 to 938 s each on 16 vCPUs (AMD EPYC, Intel Xeon).", "r²SCAN relaxation of a film, in VASP, 6 runs (6 to 7 atoms): 206 to 2,581 s each on 16 vCPUs (AMD EPYC, Intel Xeon).", "r²SCAN single point of a film, in VASP, 9 runs (6 to 7 atoms): 408 to 1,098 s each on 16 vCPUs (AMD EPYC, Intel Xeon).", "r²SCAN bands of a film, in VASP, 2 runs (6 to 7 atoms): 5,639 to 9,984 s each on 16 vCPUs (AMD EPYC, Intel Xeon).", "r²SCAN single point of a bulk crystal, in VASP (2 atoms): 294 s on 16 vCPUs (AMD EPYC).", "PBEsol bands of a film, in VASP, 2 runs (6 to 7 atoms): 3,399 to 4,432 s each on 16 vCPUs (AMD EPYC).", "PBEsol single point of a film, in VASP, 3 runs (6 to 7 atoms): 222 to 320 s each on 16 vCPUs (AMD EPYC).", "PBEsol single point of a bulk crystal, in VASP (2 atoms): 55 s on 16 vCPUs (AMD EPYC).", "RPBE bands of a film, in VASP, 2 runs (6 to 7 atoms): 2,876 to 3,834 s each on 16 vCPUs (Intel Xeon).", "RPBE single point of a film, in VASP, 3 runs (6 to 7 atoms): 202 to 301 s each on 16 vCPUs (AMD EPYC, Intel Xeon).", "RPBE single point of a bulk crystal, in VASP (2 atoms): 94 s on 16 vCPUs (AMD EPYC).", "r²SCAN relaxation of a molecule, in VASP, 2 runs (2 atoms): 20 to 36 s each on 16 vCPUs (Intel Xeon).", "r²SCAN single point of a molecule, in VASP (2 atoms): 18 s on 16 vCPUs (AMD EPYC).", "PBEsol relaxation of a molecule, in VASP, 2 runs (2 atoms): 10 to 11 s each on 16 vCPUs (Intel Xeon).", "PBEsol single point of a molecule, in VASP (2 atoms): 6 s on 16 vCPUs (Intel Xeon).", "RPBE relaxation of a molecule, in VASP, 2 runs (2 atoms): 8 to 14 s each on 16 vCPUs (AMD EPYC).", "RPBE single point of a molecule, in VASP (2 atoms): 9 s on 16 vCPUs (AMD EPYC)."]}